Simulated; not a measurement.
{"formula": "NaBeCrTe3", "space_group": "Cmcm", "property": "band gap", "method": {"name": "HSE06, without phonons or spin–orbit coupling", "program": "dft", "known_error": "In our tests HSE06 left no gap in two magnets that are measured to have one of about 1 eV or more."}, "notes": ["The calculation keeps the crystal's symmetry, so it could miss a gap that needs orbitals or charges to order, or atoms to pair.", "The remaining notes are on the crystal's structure and ground state.", "r²SCAN+rVV10 can give a metal moments that are too large, or that the real one lacks, and can choose the wrong order."], "caution": "The crystal's structure or ground state is in some doubt; see the notes after the results.", "structure": {"cell": {"a": 3.97, "b": 14.223, "c": 10.617}, "sites": [["Na", "4c", 0, 0.2452, 0.25], ["Be", "4c", 0, 0.534, 0.25], ["Cr", "4a", 0, 0, 0], ["Te", "4c", 0, 0.9283, 0.25], ["Te", "8f", 0, 0.3727, 0.5579]], "relaxed_in": "r²SCAN+rVV10", "starting_structure": "a calculated one from the Open Quantum Materials Database"}, "values": {"band_gap_eV": 0.0}, "ground_state": {"method": "r²SCAN+rVV10", "program": "dft", "energy_above_hull_meV_per_atom": 84, "band_gap_eV": 0.0, "band_gap_with_spin_orbit_eV": 0.0, "magnetic_order": "ferromagnetic", "kind_of_order_is_decided_in_this_method": false}, "notes_on_the_results": {"notes": ["The valence and conduction bands overlap, by at least 0.49 eV.", "It isn't counted as a half-metal in HSE06: the minority spin has a gap of 2.21 eV, but the Fermi level lies at or beyond its lower edge.", "The remaining notes are on the crystal's structure and ground state.", "The magnetic order is undecided, since the lowest states are too close to rank with confidence."]}, "run_times": {"this_property": ["HSE06 single point with band energies (12 atoms, 81 k-points, bands at 8 k-points, spin-polarised): 90 s on 16 vCPUs (Intel Xeon).", "HSE06 single point with band energies (12 atoms, 81 k-points, bands at 8 k-points, spin-polarised): 68 s on 32 vCPUs (Intel Xeon).", "PBEsol+U single point, 2 runs (12 atoms, 10 k-points, spin-polarised): 8 to 11 s each on 4 vCPUs (Intel Xeon).", "PBEsol+U search for the lowest filling of the orbitals (12 atoms, 10 k-points, spin-polarised, light settings): 1.8 min on 4 vCPUs (Intel Xeon).", "Together these used 69 vCPU-minutes."]}}